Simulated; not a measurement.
{"formula": "Sc2Ir5Si3", "space_group": "Cmc2_1", "property": "Bader charges", "method": {"name": "r²SCAN, with Bader's analysis of the density", "program": "our DFT code", "known_error": "In our tests on over 100 crystals, our DFT code's and VASP's mean charges of an element differed by 0.01 e in the median, and by about 0.3 e at most, in perchlorates, where our DFT code's match a calculation with all the electrons."}, "notes": ["Sites are numbered by element in the order of the structure's list, and are given only where an element's atoms differ by 0.05 e or more.", "A Bader charge is not an oxidation state: in a salt it's usually smaller, and in an alloy it also counts how the atoms share the space.", "Our own script averages the atoms' charges, and gives any maximum of the density on a bond between two like atoms of a non-metal or metalloid to those atoms.", "Electrons between the atoms, as in an electride, count as an atom's unless the density has a maximum there.", "The values leave out spin–orbit coupling."], "structure": {"cell": {"a": 3.954, "b": 23.232, "c": 6.483}, "sites": [["Sc", "4a", 0, 0.0215, 0], ["Sc", "4a", 0, 0.3255, 0.0201], ["Ir", "4a", 0, 0.0976, 0.3521], ["Ir", "4a", 0, 0.2074, 0.2378], ["Ir", "4a", 0, 0.2068, 0.8264], ["Ir", "4a", 0, 0.3696, 0.5388], ["Ir", "4a", 0, 0.4443, 0.1602], ["Si", "4a", 0, 0.1099, 0.7366], ["Si", "4a", 0, 0.2669, 0.531], ["Si", "4a", 0, 0.4571, 0.7905]], "relaxed_in": "r²SCAN", "starting_structure": "a calculated one from the Alexandria database"}, "values": {"mean_charges_e": {"Sc": 1.65, "Ir": -1.36, "Si": 1.16}, "charges_of_unlike_sites_e": {"Ir1": -1.39, "Ir2": -1.17, "Ir3": -1.59, "Ir4": -0.74, "Ir5": -1.9, "Si1": 1.02, "Si2": 1.58, "Si3": 0.89}, "mean_basin_volumes_Å3": {"Sc": 9.7, "Ir": 20.3, "Si": 9.4}}, "ground_state": {"method": "r²SCAN", "program": "our DFT code", "energy_above_hull_meV_per_atom": 61, "magnetic_order": "none"}, "run_times": {"this_property": ["Our DFT code, r²SCAN single point with Bader charges (20 atoms, 360 k-points): 70 s on 16 vCPUs (Intel Xeon)."]}}